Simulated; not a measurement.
{"formula": "HfZr2Ni3PdAs4", "space_group": "Pm", "property": "electric field gradients and quadrupole couplings", "method": {"name": "r²SCAN", "program": "our DFT code", "known_error": "In our tests on 74 crystals, 83 quadrupole couplings of various elements lay typically 10% from the measured ones, and within 25% four times in five, though small ones can be far off."}, "notes": ["The gradients are for atoms at rest. Vzz is the tensor's principal value of largest size. A coupling is the size of eQVzz/h, for the isotope's tabulated quadrupole moment Q (Stone, IAEA, INDC(NDS)-0833, 2021). A site's number counts its element's sites in the structure's order.", "Spin–orbit coupling is left out, which can move the gradients at and beside Hf. In our tests it moved some heavy elements' by next to nothing, and Bi's in Bi₂Se₃ by over half."], "caution": "Some of these results are doubtful; see the notes after them.", "values": {"sites": {"Hf": {"Vzz_1e21_V_per_m2": -8.26, "asymmetry": 0.47, "isotope": "177Hf", "quadrupole_coupling_size_MHz": 673, "highest_NQR_line_MHz": 141}, "Zr1": {"Vzz_1e21_V_per_m2": -2.37, "asymmetry": 0.7, "isotope": "91Zr", "quadrupole_coupling_size_MHz": 10.1, "highest_NQR_line_MHz": 2.8}, "Zr2": {"Vzz_1e21_V_per_m2": 5.46, "asymmetry": 0.96, "isotope": "91Zr", "quadrupole_coupling_size_MHz": 23.2, "highest_NQR_line_MHz": 6.18}, "Ni1": {"Vzz_1e21_V_per_m2": -1.41, "asymmetry": 0.18, "isotope": "61Ni", "quadrupole_coupling_size_MHz": 5.53, "highest_NQR_line_MHz": 2.78}, "Ni2": {"Vzz_1e21_V_per_m2": 1.49, "asymmetry": 0.19, "isotope": "61Ni", "quadrupole_coupling_size_MHz": 5.84, "highest_NQR_line_MHz": 2.94}, "Ni3": {"Vzz_1e21_V_per_m2": 4.11, "asymmetry": 0.71, "isotope": "61Ni", "quadrupole_coupling_size_MHz": 16.1, "highest_NQR_line_MHz": 8.7}, "Pd": {"Vzz_1e21_V_per_m2": null}, "As1": {"Vzz_1e21_V_per_m2": -2.56, "asymmetry": 0.62, "Vzz_axis": "along b", "isotope": "75As", "quadrupole_coupling_size_MHz": 19.3, "highest_NQR_line_MHz": 10.2}, "As2": {"Vzz_1e21_V_per_m2": -15.3, "asymmetry": 0.93, "Vzz_axis": "towards a neighbouring Zr", "isotope": "75As", "quadrupole_coupling_size_MHz": 115, "highest_NQR_line_MHz": 65.3}, "As3": {"Vzz_1e21_V_per_m2": 12.4, "asymmetry": 0.28, "Vzz_axis": "towards a neighbouring Ni", "isotope": "75As", "quadrupole_coupling_size_MHz": 93.1, "highest_NQR_line_MHz": 47.1}, "As4": {"Vzz_1e21_V_per_m2": 5.33, "asymmetry": 0.34, "Vzz_axis": "at 54° to its shortest bond (to Ni)", "isotope": "75As", "quadrupole_coupling_size_MHz": 40.1, "highest_NQR_line_MHz": 20.4}}}, "structure": {"cell": {"a": 6.441, "b": 3.832, "c": 7.401, "beta": 90.72}, "sites": [["Hf", "1a", 0, 0, 0], ["Zr", "1a", 0.4994, 0, 0.1353], ["Zr", "1b", 0.9433, 0.5, 0.6304], ["Ni", "1a", 0.6205, 0, 0.7593], ["Ni", "1b", 0.327, 0.5, 0.8722], ["Ni", "1b", 0.8281, 0.5, 0.2535], ["Pd", "1a", 0.097, 0, 0.38], ["As", "1a", 0.2484, 0, 0.6998], ["As", "1a", 0.6985, 0, 0.4454], ["As", "1b", 0.2162, 0.5, 0.1867], ["As", "1b", 0.7051, 0.5, 0.9377]], "relaxed_in": "r²SCAN", "starting_structure": "a calculated one from the Open Quantum Materials Database"}, "ground_state": {"method": "r²SCAN", "program": "our DFT code", "energy_above_hull_meV_per_atom": 49, "magnetic_order": "none"}, "notes_on_the_results": {"notes": ["In 10²¹ V/m², Vzz comes out as −3.05 (asymmetry 0.29) at Pd. That isn't given as a value, since it's what is left of large parts that cancel, on which our codes have disagreed.", "By Löwdin's projections, As2's p orbital along the axis of Vzz holds 1.36 electrons, and the two across it 1.23 each on average; As3's p orbital along the axis of Vzz holds 1.22 electrons, and the two across it 1.32 each on average; As4's p orbital along the axis of Vzz holds 1.31 electrons, and the two across it 1.31 each on average. These counts move charge from anions to cations, so they compare only between sites with like neighbours, and to about 0.03 electron. In our tests an imbalance of under 0.2 electron followed the gradient poorly.", "The gradient at Ni1, Ni2 and Ni3 is less sure than the known error says. In our repeats of gradients over 0.3 × 10²¹ V/m² that passed our other checks, our DFT code's and VASP's sizes differed by over a quarter at 17 of 48 sites of Ni and 12 of 44 of Ir, against 4% of all others.", "At Hf, Zr1, Zr2, Ni1, Ni2 and Ni3, a coarser mesh of k-points may change the gradient by up to a quarter, or by 0.04 × 10²¹ V/m² where it is small.", "Where the asymmetry is near 1, Vzz's sign and axis say little."]}, "run_times": {"this_property": ["Our DFT code, r²SCAN single point with electric field gradients, 2 runs (11 atoms): 16 s (480 k-points) and 29 s (1,008 k-points) on 16 vCPUs (AMD EPYC).", "Our DFT code, r²SCAN single point (11 atoms, 480 k-points): 18 s on 16 vCPUs (AMD EPYC).", "Together these used 17 vCPU-minutes."]}}